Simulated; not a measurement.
{"formula": "Hf2Co3Ga", "space_group": "P6_3/mmc", "property": "altermagnetism and spin splitting", "method": {"name": "r²SCAN", "program": "dft", "known_error": "Its classing of a given order agreed with a second analysis for all 137 antiferromagnets in our tests, so it is as sure as the calculated order and structure."}, "notes": ["In the calculated order, spins are parallel out to 4.27 Å, and opposed in all of the Co–Co pairs at 4.33 Å and in 2/5 at 4.93 Å. The real crystal's pattern can be another.", "The values leave out spin–orbit coupling.", "The remaining notes are on the crystal's structure and ground state.", "r²SCAN puts the magnetic metals Cr, Fe and Co too low in energy beside many of their compounds, so one that has been made can seem unstable, most of all where that element is among its competing phases.", "r²SCAN can give a metal moments that are too large, or that the real one lacks, and can choose the wrong order."], "values": {"is_altermagnet": false, "largest_spin_moment_within_a_sphere_μB": 1.43}, "structure": {"cell": {"a": 4.928, "c": 8.146}, "sites": [["Hf", "4f", "1/3", "2/3", 0.0703], ["Co", "6h", 0.8262, 0.6524, 0.25], ["Ga", "2a", 0, 0, 0]], "relaxed_in": "r²SCAN", "starting_structure": "a calculated one from the Alexandria database"}, "ground_state": {"method": "r²SCAN", "program": "dft", "energy_above_hull_meV_per_atom": 74, "magnetic_order": "antiferromagnetic"}, "notes_on_the_results": {"notes": ["It isn't an altermagnet, since an inversion takes one spin's atoms to the other's, which makes the two spins' bands the same at every k-point. None of the orders that were searched is one."]}}